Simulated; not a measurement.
{"formula": "FeSeCl7", "space_group": "P1", "property": "electric field gradients and quadrupole couplings", "method": {"name": "r²SCAN+U+rVV10 (U = 2.5 eV on Fe)", "program": "dft", "known_error": "In our tests on 74 crystals, none a known magnet or with a U, 83 quadrupole couplings lay typically 10% from the measured ones, but small ones can be far off, and in four salts with nearly degenerate d orbitals Fe's Mössbauer splittings were mostly 1.6 to 3 times too large."}, "notes": ["The gradients are for atoms at rest. Vzz is the tensor's principal value of largest size. A coupling is the size of eQVzz/h, for the isotope's tabulated quadrupole moment Q (Stone, IAEA, INDC(NDS)-0833, 2021). A site's number counts its element's sites in the structure's order.", "The gradients are those of the magnetic state, whose order, uneven filling of the orbitals or slight distortion can give a site a gradient or an asymmetry that the structure's symmetry forbids. Where it makes a site's atoms differ, the largest is given. An NQR line leaves out the hyperfine field of that order, which would split it.", "The remaining notes are on the crystal's structure and ground state.", "In our tests on five chlorides and bromides, the gap in r²SCAN with a U was up to 1.5 eV too narrow.", "r²SCAN+U+rVV10 can choose the wrong magnetic order, or give one to a crystal that really has none."], "structure": {"cell": {"a": 6.281, "b": 8.143, "c": 9.666, "alpha": 85.2, "beta": 77.48, "gamma": 82.95}, "sites": [["Fe", "1a", 0, 0, 0], ["Fe", "1a", 0.2652, 0.4294, 0.4361], ["Se", "1a", 0.4577, 0.3916, 0.9554], ["Se", "1a", 0.6829, 0.8264, 0.4289], ["Cl", "1a", 0.0482, 0.6444, 0.5339], ["Cl", "1a", 0.1801, 0.3632, 0.2381], ["Cl", "1a", 0.1723, 0.5025, 0.8758], ["Cl", "1a", 0.222, 0.2193, 0.5894], ["Cl", "1a", 0.3467, 0.0579, 0.9491], ["Cl", "1a", 0.4285, 0.9244, 0.3152], ["Cl", "1a", 0.4841, 0.8082, 0.6411], ["Cl", "1a", 0.5687, 0.6193, 0.0018], ["Cl", "1a", 0.6104, 0.4901, 0.3883], ["Cl", "1a", 0.6817, 0.3559, 0.7534], ["Cl", "1a", 0.7822, 0.2159, 0.0941], ["Cl", "1a", 0.817, 0.0538, 0.4492], ["Cl", "1a", 0.9125, 0.9182, 0.8147], ["Cl", "1a", 0.9881, 0.7884, 0.1631]], "relaxed_in": "r²SCAN+U+rVV10 (U = 2.5 eV on Fe)", "starting_structure": "a measured one from the Crystallography Open Database"}, "values": {"sites": {"Fe1": {"Vzz_1e21_V_per_m2": -3.35, "asymmetry": 0.24}, "Fe2": {"Vzz_1e21_V_per_m2": -2.41, "asymmetry": 0.47}, "Se1": {"Vzz_1e21_V_per_m2": -17.9, "asymmetry": 0.03}, "Se2": {"Vzz_1e21_V_per_m2": -18.5, "asymmetry": 0.01}, "Cl1": {"Vzz_1e21_V_per_m2": 10.6, "asymmetry": 0.5, "Vzz_axis": "at 14° to its shortest bond (to Fe)", "isotope": "35Cl", "quadrupole_coupling_size_MHz": 20.9, "highest_NQR_line_MHz": 10.9}, "Cl2": {"Vzz_1e21_V_per_m2": 10.4, "asymmetry": 0.51, "Vzz_axis": "at 16° to its shortest bond (to Fe)", "isotope": "35Cl", "quadrupole_coupling_size_MHz": 20.5, "highest_NQR_line_MHz": 10.7}, "Cl3": {"Vzz_1e21_V_per_m2": 35.2, "asymmetry": 0.01, "Vzz_axis": "towards a neighbouring Se", "isotope": "35Cl", "quadrupole_coupling_size_MHz": 69.6, "highest_NQR_line_MHz": 34.8}, "Cl4": {"Vzz_1e21_V_per_m2": 9.54, "asymmetry": 0.15, "Vzz_axis": "towards a neighbouring Fe", "isotope": "35Cl", "quadrupole_coupling_size_MHz": 18.8, "highest_NQR_line_MHz": 9.46}, "Cl5": {"Vzz_1e21_V_per_m2": 9.94, "asymmetry": 0.67, "Vzz_axis": "at 16° to its shortest bond (to Fe)", "isotope": "35Cl", "quadrupole_coupling_size_MHz": 19.6, "highest_NQR_line_MHz": 10.5}, "Cl6": {"Vzz_1e21_V_per_m2": 35.6, "asymmetry": 0.02, "Vzz_axis": "towards a neighbouring Se", "isotope": "35Cl", "quadrupole_coupling_size_MHz": 70.3, "highest_NQR_line_MHz": 35.2}, "Cl7": {"Vzz_1e21_V_per_m2": 35.7, "asymmetry": 0.02, "Vzz_axis": "towards a neighbouring Se", "isotope": "35Cl", "quadrupole_coupling_size_MHz": 70.6, "highest_NQR_line_MHz": 35.3}, "Cl8": {"Vzz_1e21_V_per_m2": 35.7, "asymmetry": 0.01, "Vzz_axis": "towards a neighbouring Se", "isotope": "35Cl", "quadrupole_coupling_size_MHz": 70.5, "highest_NQR_line_MHz": 35.3}, "Cl9": {"Vzz_1e21_V_per_m2": 9.46, "asymmetry": 0.68, "Vzz_axis": "at 15° to its shortest bond (to Fe)", "isotope": "35Cl", "quadrupole_coupling_size_MHz": 18.7, "highest_NQR_line_MHz": 10.0}, "Cl10": {"Vzz_1e21_V_per_m2": 36.2, "asymmetry": 0.02, "Vzz_axis": "towards a neighbouring Se", "isotope": "35Cl", "quadrupole_coupling_size_MHz": 71.5, "highest_NQR_line_MHz": 35.8}, "Cl11": {"Vzz_1e21_V_per_m2": 10.1, "asymmetry": 0.59, "Vzz_axis": "at 17° to its shortest bond (to Fe)", "isotope": "35Cl", "quadrupole_coupling_size_MHz": 20.0, "highest_NQR_line_MHz": 10.6}, "Cl12": {"Vzz_1e21_V_per_m2": 35.9, "asymmetry": 0.02, "Vzz_axis": "towards a neighbouring Se", "isotope": "35Cl", "quadrupole_coupling_size_MHz": 70.9, "highest_NQR_line_MHz": 35.5}, "Cl13": {"Vzz_1e21_V_per_m2": 9.55, "asymmetry": 0.06, "Vzz_axis": "towards a neighbouring Fe", "isotope": "35Cl", "quadrupole_coupling_size_MHz": 18.9, "highest_NQR_line_MHz": 9.44}, "Cl14": {"Vzz_1e21_V_per_m2": 9.7, "asymmetry": 0.67, "Vzz_axis": "at 16° to its shortest bond (to Fe)", "isotope": "35Cl", "quadrupole_coupling_size_MHz": 19.2, "highest_NQR_line_MHz": 10.3}}}, "ground_state": {"method": "r²SCAN+U+rVV10", "program": "dft", "energy_above_hull_meV_per_atom": 19, "magnetic_order": "ferrimagnetic"}, "notes_on_the_results": {"notes": ["By Löwdin's projections, Cl10's p orbital along the axis of Vzz holds 1.30 electrons, and the two across it 1.92 each on average; Cl12's p orbital along the axis of Vzz holds 1.30 electrons, and the two across it 1.92 each on average; Cl7's p orbital along the axis of Vzz holds 1.31 electrons, and the two across it 1.92 each on average. These counts move charge from anions to cations, so they compare only between sites with like neighbours, and to about 0.03 electron. In our tests such counts followed large changes of a gradient, but not always those of about 10%.", "The remaining notes are on the crystal's structure and ground state.", "Its opposed Fe moments are equal, as in an antiferromagnet, and it counts as ferrimagnetic only because no symmetry relates their sites."]}, "run_times": {"this_property": ["r²SCAN+U+rVV10 single point with electric field gradients (18 atoms, 96 k-points, spin-polarised): 1.7 min on 16 vCPUs (AMD EPYC).", "r²SCAN+U+rVV10 single point (18 atoms, 96 k-points, spin-polarised): 1.9 min on 16 vCPUs (AMD EPYC).", "Together these used 57 vCPU-minutes."]}}